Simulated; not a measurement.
{"formula": "Ca6Si2N", "space_group": "Fm-3m", "property": "Bader charges", "method": {"name": "r²SCAN, with Bader's analysis of the density", "program": "our DFT code", "known_error": "In our tests on over 100 crystals, our DFT code's and VASP's mean charges of an element differed by 0.01 e in the median, and by about 0.3 e at most, in perchlorates, where our DFT code's match a calculation with all the electrons."}, "notes": ["A Bader charge is not an oxidation state: in a salt it's usually smaller, and in an alloy it also counts how the atoms share the space.", "Our own script averages the atoms' charges, and gives any maximum of the density on a bond between two like atoms of a non-metal or metalloid to those atoms.", "The remaining notes are on the crystal's structure and ground state.", "r²SCAN can choose the wrong magnetic order, or give one to a crystal that really has none."], "caution": "The crystal's structure or ground state is in some doubt; see the notes after the results.", "structure": {"cell": {"a": 9.601}, "sites": [["Ca", "24e", 0.2413, 0, 0], ["Si", "8c", 0.25, 0.25, 0.25], ["N", "4a", 0, 0, 0]], "relaxed_in": "r²SCAN", "starting_structure": "a calculated one from the Alexandria database"}, "values": {"mean_charges_e": {"Ca": 1.28, "Si": -2.58, "N": -1.99}, "mean_basin_volumes_Å3": {"Ca": 15.8, "Si": 50.7, "N": 17.4}, "electrons_outside_the_atoms_per_formula_unit": 0.51}, "ground_state": {"method": "r²SCAN", "program": "our DFT code", "energy_above_hull_meV_per_atom": 25, "magnetic_order": "ferromagnetic", "kind_of_order_is_decided_in_this_method": false}, "notes_on_the_results": {"notes": ["The density has maxima away from the nuclei, whose 0.51 electrons per formula unit belong to no atom.", "The basins leave out 3% of the cell, where the density is under 0.001 electrons per bohr³ or belongs to no atom.", "The remaining notes are on the crystal's structure and ground state.", "In r²SCAN, a gap as narrow as this crystal's is often half the real one, or less."]}, "run_times": {"this_property": ["Our DFT code, r²SCAN single point with Bader charges (9 atoms, 6×6×6 k-mesh, spin-polarised): 26 s on 4 vCPUs (AMD EPYC)."]}}